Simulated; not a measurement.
{"formula": "C12H12DyNaO12", "space_group": "C222_1", "property": "band gap under pressure", "method": {"name": "r²SCAN+rVV10, from cells of slightly less and more volume with the shape and atoms relaxed, at 0 K", "program": "our DFT code", "known_error": "In our tests of r²SCAN on nine mostly stiff crystals without moments, the gap's dE/d ln V was on average 1.0 eV from the measured one and its dE/dP 7 meV per GPa, though a soft crystal's error per GPa can be many times that; none of those tests used our PAW files with 4f in the core."}, "notes": ["Its molecules, chains or layers are only weakly bound to one another, so the modulus, and any slope per GPa, is rough.", "With 4f held in the core, the band edges are those of the other electrons, and the real crystal may have a 4f level between them.", "The remaining notes are on the crystal's structure and ground state.", "Dy is calculated as trivalent, with its 4f electrons held in the core, so their moment and levels are left out. Its PAW file is pslibrary's, regenerated with an added f projector that was set by agreement with VASP.", "The gap in r²SCAN+rVV10 is usually too narrow, but the 4f levels that are left out, above all Pr's and Tb's, can really lie inside a wide gap, and make the real one narrower still."], "caution": "Some of these results are doubtful; see the notes after them.", "values": {"gap_slope_with_pressure_meV_per_GPa": -104, "gap_slope_with_log_volume_eV": 3.85, "least_direct_gap_slope_with_log_volume_eV": 3.85, "hydrostatic_bulk_modulus_GPa": 37.0}, "structure": {"cell": {"a": 6.783, "b": 30.281, "c": 7.385}, "sites": [["Na", "4b", 0, 0.1418, 0.25], ["Dy", "4b", 0, 0.6955, 0.25], ["H", "8c", 0.1106, 0.3497, 0.3838], ["H", "8c", 0.1082, 0.0985, 0.9119], ["H", "8c", 0.1201, 0.1037, 0.5958], ["H", "8c", 0.1846, 0.0305, 0.7618], ["H", "8c", 0.1845, 0.0516, 0.2425], ["H", "8c", 0.223, 0.2914, 0.2285], ["C", "4b", 0, 0.4153, 0.25], ["C", "4b", 0, 0.4645, 0.25], ["C", "4b", 0, 0.5563, 0.25], ["C", "4b", 0, 0.6052, 0.25], ["C", "8c", 0.0917, 0.2866, 0.3122], ["C", "8c", 0.1085, 0.2432, 0.4128], ["C", "8c", 0.1785, 0.4667, 0.7453], ["C", "8c", 0.178, 0.4877, 0.2564], ["O", "8c", 0.0096, 0.1007, 0.5138], ["O", "8c", 0.043, 0.2419, 0.5709], ["O", "8c", 0.0773, 0.3207, 0.4437], ["O", "8c", 0.1595, 0.395, 0.284], ["O", "8c", 0.1617, 0.3737, 0.7545], ["O", "8c", 0.1835, 0.2105, 0.3315]], "relaxed_in": "r²SCAN+rVV10", "starting_structure": "a measured one from the Crystallography Open Database"}, "ground_state": {"method": "r²SCAN+rVV10", "program": "our DFT code", "energy_above_hull_meV_per_atom": 133, "band_gap_eV": 3.04, "magnetic_order_without_4f_moments": "none"}, "notes_on_the_results": {"notes": ["With 2% less and more volume (steps of 0.02 in ln V), and the shape and atoms relaxed, the pressure changes by +0.78 and −0.70 GPa, which is a bulk modulus of 37.0 GPa. Each 1% of volume changes a by 0.43%, b by 0.12% and c by 0.46%.", "The r²SCAN+rVV10 gap changes by −79 meV when squeezed and by +75 meV when stretched, so dE/d ln V is 3.85 eV and dE/dP is −104.2 meV per GPa.", "The gap stays direct, so the least direct gap has nearly the same slope.", "Its elastic constants didn't settle whether the structure is mechanically stable, and these results are for it with its symmetry kept."]}, "run_times": {"this_property": ["Our DFT code, r²SCAN+rVV10 relaxation in a fixed cell, 6 runs (76 atoms, 60 k-points): from 40 s (4 steps) to 2.9 min (7 steps) on 16 vCPUs, summing to 10 min.", "Our DFT code, r²SCAN+rVV10 single point with band energies, 3 runs (76 atoms, bands at 24 k-points): from 21 s (20 k-points) to 42 s (15 k-points) on 16 vCPUs, summing to 96 s.", "Together these used 3.1 vCPU-hours."]}}